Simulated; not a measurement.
{"material": "Pt(111) on MoB(110) (α-MoB structure)", "family": "metal films on ceramics with which they would react", "design": {"metal": "Pt(111)", "substrate": "MoB(110)"}, "interface": "Pt(111) on MoB(110) (α-MoB structure)", "metal_structure": "fcc", "model": "A clean film on a clean face, at 0 K. It is strained to a common cell with at least six of its atoms to a layer, and never to a smaller one or a multiple of that, even where the two lattices match, so it usually meets the face at many different sites. The work of adhesion is the work to part them, or twice the metal's surface energy if that is less. The contact angle follows from it by the Young–Dupré equation.", "method": "r²SCAN+rVV10 with PAW at 450 eV, in the DFT code. The learned potential PET-MAD searched for the face's reconstruction and the film's placing, and DFT relaxed the lowest that it found, with the ceramic's lower half held and the film's outer layers rigid. There is no dipole correction. The metal's surface energy is for the film's own strain, by r²SCAN+rVV10, with its own PAW datasets and a smooth cutoff centred on 570 eV. The crystal was strained in the plane as the film is, and its planes' spacing was relaxed. A slab of eight such planes, with one cell in the plane and so no room to reconstruct, was relaxed along its normal, and counted from that crystal. Left free, its planes had moved sideways by under 0.5 Å. With no strain that method gives 2.08 J/m², against 2.10 at 450 eV in the DFT code. Each material's crystal, the ceramic's surface energy and an insulator's band edges were calculated once beforehand, and aren't among this design's timed runs. The crystals and edges are from the DFT code, and a surface energy whose method isn't given above is from the DFT code.", "check_against_measurements": {"summary": "This method failed its check. On 45 pairs that would react, changes in the work of adhesion were 1.3 J/m² from those of liquid drops, mostly read at second hand, where 0.45 was allowed and predicting none gives 0.94. Under half of the large changes had the right sign. The drops' works were divided by 0.78, for temperature. A real drop lies on the products of its reaction, while this film lies on the unreacted crystal. The angle was not scored, and the height and any barrier are unchecked.", "properties": {}}, "caution": "Some of these results are doubtful; see the notes after them.", "work_of_adhesion_J_per_m2": 4.28, "work_to_part_J_per_m2": 4.28, "work_to_part_before_sides_relax_J_per_m2": 5.53, "work_to_part_by_PET_MAD_J_per_m2": 3.58, "given_back_as_sides_relax_J_per_m2": {"film": 0.91, "ceramic": 0.33}, "contact_angle_degrees": 30, "metal_surface_energy_J_per_m2": 2.29, "ceramic_surface_energy_mean_of_both_faces_J_per_m2": 3.14, "first_layer_above_highest_ceramic_atom_angstrom": 1.55, "first_layer_to_nearest_ceramic_atom": {"Pt–Mo": {"least_angstrom": 2.59, "mean_angstrom": 2.71, "film_atoms": 21, "film_atoms_near_the_least": 20, "near_means_within_angstrom": 0.35}, "Pt–B": {"least_angstrom": 2.04, "mean_angstrom": 2.37, "film_atoms": 21, "film_atoms_near_the_least": 16, "near_means_within_angstrom": 0.35}}, "in_the_top_angstrom_of_a_cell_of_the_bare_face": "4 B and 2 Mo", "area_angstrom2": 149.0, "film_principal_strains": [0.0504, 0.0122], "angle_as_laid_between_film_shortest_in_plane_bond_and_face_shortest_repeat_degrees": 16.5, "k_mesh": [3, 2, 1], "crystals": ["MoB is indexed in I41/amd, with a = 3.111 Å, c = 16.931 Å, as DFT relaxed it. It started from the Crystallography Open Database's entry 9008953, which PET-MAD relaxed first."], "structure_relaxed_by_PET_MAD": {"cell_angstrom": [[-7.64, -4.259, 0.0], [12.067, -12.776, 0.0], [0.0, 0.0, 27.257]], "elements": ["Mo", "Mo", "Mo", "Mo", "Mo", "Mo", "Mo", "Mo", "B", "B", "B", "B", "B", "B", "B", "B", "Mo", "Mo", "Mo", "Mo", "Mo", "Mo", "Mo", "Mo", "B", "B", "B", "B", "B", "B", "B", "B", "Mo", "Mo", "Mo", "Mo", "Mo", "Mo", "Mo", "Mo", "B", "B", "B", "B", "B", "B", "B", "B", "Mo", "Mo", "Mo", "Mo", "Mo", "Mo", "Mo", "Mo", "B", "B", "B", "B", "B", "B", "B", "B", "Mo", "Mo", "Mo", "Mo", "Mo", "Mo", "Mo", "Mo", "B", "B", "B", "B", "B", "B", "B", "B", "Mo", "Mo", "Mo", "Mo", "Mo", "Mo", "Mo", "Mo", "B", "B", "B", "B", "B", "B", "B", "B", "Mo", "Mo", "Mo", "Mo", "Mo", "Mo", "Mo", "Mo", "B", "B", "B", "B", "B", "B", "B", "B", "Mo", "Mo", "Mo", "Mo", "Mo", "Mo", "Mo", "Mo", "B", "B", "B", "B", "B", "B", "B", "B", "Pt", "Pt", "Pt", "Pt", "Pt", "Pt", "Pt", "Pt", "Pt", "Pt", "Pt", "Pt", "Pt", "Pt", "Pt", "Pt", "Pt", "Pt", "Pt", "Pt", "Pt", "Pt", "Pt", "Pt", "Pt", "Pt", "Pt", "Pt", "Pt", "Pt", "Pt", "Pt", "Pt", "Pt", "Pt", "Pt", "Pt", "Pt", "Pt", "Pt", "Pt", "Pt", "Pt", "Pt", "Pt", "Pt", "Pt", "Pt", "Pt", "Pt", "Pt", "Pt", "Pt", "Pt", "Pt", "Pt", "Pt", "Pt", "Pt", "Pt", "Pt", "Pt", "Pt", "Pt", "Pt", "Pt", "Pt", "Pt", "Pt", "Pt", "Pt", "Pt", "Pt", "Pt", "Pt", "Pt", "Pt", "Pt", "Pt", "Pt", "Pt", "Pt", "Pt", "Pt"], "positions_angstrom": [[4.927, -5.542, 5.65], [-3.82, -5.542, 5.65], [7.14, -14.059, 5.65], [6.034, -9.8, 5.65], [-0.499, -11.494, 5.649], [-1.606, -7.235, 5.649], [-2.713, -2.976, 5.649], [8.248, -11.494, 5.649], [-0.396, -9.177, 5.5], [-1.502, -4.918, 5.5], [9.458, -13.436, 5.5], [8.351, -9.177, 5.5], [4.824, -7.859, 5.5], [-3.923, -7.859, 5.5], [-5.03, -3.6, 5.5], [5.931, -12.118, 5.5], [2.832, -7.217, 6.621], [1.726, -2.958, 6.621], [5.046, -15.734, 6.621], [3.939, -11.476, 6.621], [1.594, -9.819, 6.621], [0.487, -5.56, 6.621], [-0.62, -1.301, 6.621], [2.701, -14.077, 6.621], [1.63, -12.1, 6.202], [0.523, -7.842, 6.202], [-0.584, -3.583, 6.202], [10.376, -12.1, 6.202], [2.8, -4.935, 6.207], [-5.947, -4.935, 6.207], [5.014, -13.452, 6.207], [3.907, -9.194, 6.207], [5.484, -7.685, 7.715], [-3.262, -7.685, 7.715], [-4.369, -3.427, 7.715], [6.591, -11.944, 7.715], [-1.057, -9.35, 7.715], [-2.164, -5.091, 7.715], [8.796, -13.609, 7.715], [7.689, -9.35, 7.715], [0.218, -11.313, 7.713], [-0.888, -7.054, 7.713], [-1.995, -2.796, 7.713], [8.965, -11.313, 7.713], [4.207, -5.722, 7.712], [-4.539, -5.722, 7.712], [6.421, -14.239, 7.712], [5.314, -9.981, 7.712], [2.253, -5.098, 8.771], [-6.494, -5.098, 8.771], [4.466, -13.615, 8.771], [3.36, -9.356, 8.771], [2.174, -11.937, 8.771], [1.068, -7.679, 8.771], [-0.039, -3.42, 8.771], [10.921, -11.937, 8.771], [0.94, -9.985, 8.771], [-0.167, -5.726, 8.771], [-1.274, -1.468, 8.771], [2.047, -14.244, 8.771], [3.487, -7.05, 8.771], [2.38, -2.791, 8.771], [5.701, -15.567, 8.771], [4.594, -11.309, 8.771], [4.906, -5.556, 9.929], [-3.852, -5.549, 9.919], [7.116, -14.07, 9.936], [6.017, -9.803, 9.904], [-0.469, -11.482, 9.933], [-1.584, -7.229, 9.919], [-2.691, -2.963, 9.934], [8.27, -11.482, 9.906], [-0.346, -9.191, 9.935], [-1.447, -4.916, 9.919], [9.509, -13.44, 9.924], [8.406, -9.178, 9.924], [4.774, -7.851, 9.923], [-3.985, -7.867, 9.922], [-5.087, -3.592, 9.93], [5.884, -12.114, 9.922], [2.796, -7.228, 10.983], [1.657, -2.978, 10.974], [5.011, -15.742, 10.988], [3.892, -11.476, 10.927], [1.634, -9.811, 10.983], [0.552, -5.553, 10.964], [-0.592, -1.3, 11.0], [2.767, -14.065, 10.932], [1.485, -12.113, 10.984], [0.403, -7.873, 10.961], [-0.724, -3.606, 10.983], [10.229, -12.117, 10.973], [2.933, -4.933, 10.984], [-5.835, -4.917, 10.967], [5.164, -13.432, 10.985], [4.062, -9.169, 10.966], [5.494, -7.686, 12.102], [-3.343, -7.707, 12.108], [-4.434, -3.451, 12.148], [6.569, -11.886, 12.104], [-1.0, -9.349, 12.161], [-2.1, -5.096, 12.099], [8.799, -13.581, 12.094], [7.721, -9.393, 12.1], [0.207, -11.317, 12.269], [-0.835, -7.051, 12.035], [-2.075, -2.82, 12.234], [8.98, -11.325, 12.137], [4.258, -5.708, 12.196], [-4.592, -5.739, 12.051], [6.444, -14.23, 12.25], [5.319, -9.952, 12.139], [2.263, -5.122, 13.16], [-6.535, -5.127, 13.11], [4.388, -13.584, 13.086], [3.331, -9.317, 13.094], [2.278, -11.938, 13.07], [1.122, -7.666, 13.095], [-0.075, -3.443, 13.158], [10.967, -11.953, 13.121], [1.01, -10.022, 13.286], [-0.116, -5.73, 13.129], [-1.3, -1.495, 13.174], [2.072, -14.291, 13.074], [3.576, -7.002, 13.186], [2.304, -2.824, 13.131], [5.642, -15.534, 13.264], [4.571, -11.238, 13.079], [8.456, -21.297, 15.016], [6.083, -20.085, 15.132], [5.0, -22.825, 15.135], [1.657, -16.708, 15.036], [1.387, -19.344, 14.364], [2.633, -21.552, 15.044], [10.532, -19.956, 14.054], [-0.384, -14.934, 14.694], [-0.824, -17.67, 14.407], [6.75, -16.348, 14.955], [8.129, -18.49, 14.096], [-2.216, -10.619, 14.516], [-2.525, -13.25, 15.051], [-2.969, -16.022, 15.076], [4.463, -15.064, 15.24], [3.898, -18.4, 15.122], [-4.809, -11.618, 15.102], [-5.357, -14.706, 15.245], [2.158, -13.719, 15.041], [-0.015, -9.159, 15.025], [-0.031, -12.202, 14.489], [7.996, -20.07, 17.286], [5.541, -18.672, 17.307], [5.422, -21.516, 17.362], [3.039, -14.567, 17.383], [2.972, -17.311, 17.338], [2.982, -20.101, 17.244], [2.95, -23.092, 17.208], [0.544, -13.133, 17.17], [0.465, -15.979, 17.28], [0.518, -18.829, 17.043], [8.2, -17.358, 17.071], [-1.72, -8.819, 17.129], [-1.79, -11.63, 17.189], [-1.891, -14.612, 17.271], [-1.926, -17.483, 17.167], [5.689, -15.972, 17.374], [-4.194, -10.15, 17.258], [-4.282, -13.124, 17.298], [3.171, -11.802, 17.328], [-6.73, -11.738, 17.226], [0.679, -10.326, 17.343], [8.828, -18.767, 19.491], [6.376, -17.348, 19.491], [6.281, -20.187, 19.491], [4.02, -13.089, 19.491], [3.925, -15.928, 19.491], [3.83, -18.767, 19.491], [3.734, -21.606, 19.491], [1.568, -11.669, 19.491], [1.473, -14.508, 19.491], [1.378, -17.348, 19.491], [1.283, -20.187, 19.491], [-0.788, -7.41, 19.491], [-0.883, -10.25, 19.491], [-0.978, -13.089, 19.491], [-1.074, -15.928, 19.491], [-1.169, -18.767, 19.491], [-3.335, -8.83, 19.491], [-3.43, -11.669, 19.491], [-3.525, -14.508, 19.491], [-5.881, -10.25, 19.491], [-5.976, -13.089, 19.491], [7.066, -21.606, 21.757], [4.615, -20.187, 21.757], [4.52, -23.026, 21.757], [2.259, -15.928, 21.757], [2.163, -18.767, 21.757], [2.068, -21.606, 21.757], [9.613, -20.187, 21.757], [-0.193, -14.508, 21.757], [-0.288, -17.348, 21.757], [7.257, -15.928, 21.757], [7.162, -18.767, 21.757], [-2.549, -10.25, 21.757], [-2.644, -13.089, 21.757], [-2.74, -15.928, 21.757], [4.805, -14.508, 21.757], [4.71, -17.348, 21.757], [-5.096, -11.669, 21.757], [-5.191, -14.508, 21.757], [2.354, -13.089, 21.757], [-0.003, -8.83, 21.757], [-0.098, -11.669, 21.757]]}, "structure_relaxed_by_DFT": {"cell_angstrom": [[-7.64, -4.259, 0.0], [12.067, -12.776, 0.0], [0.0, 0.0, 27.257]], "elements": ["Mo", "Mo", "Mo", "Mo", "Mo", "Mo", "Mo", "Mo", "B", "B", "B", "B", "B", "B", "B", "B", "Mo", "Mo", "Mo", "Mo", "Mo", "Mo", "Mo", "Mo", "B", "B", "B", "B", "B", "B", "B", "B", "Mo", "Mo", "Mo", "Mo", "Mo", "Mo", "Mo", "Mo", "B", "B", "B", "B", "B", "B", "B", "B", "Mo", "Mo", "Mo", "Mo", "Mo", "Mo", "Mo", "Mo", "B", "B", "B", "B", "B", "B", "B", "B", "Mo", "Mo", "Mo", "Mo", "Mo", "Mo", "Mo", "Mo", "B", "B", "B", "B", "B", "B", "B", "B", "Mo", "Mo", "Mo", "Mo", "Mo", "Mo", "Mo", "Mo", "B", "B", "B", "B", "B", "B", "B", "B", "Mo", "Mo", "Mo", "Mo", "Mo", "Mo", "Mo", "Mo", "B", "B", "B", "B", "B", "B", "B", "B", "Mo", "Mo", "Mo", "Mo", "Mo", "Mo", "Mo", "Mo", "B", "B", "B", "B", "B", "B", "B", "B", "Pt", "Pt", "Pt", "Pt", "Pt", "Pt", "Pt", "Pt", "Pt", "Pt", "Pt", "Pt", "Pt", "Pt", "Pt", "Pt", "Pt", "Pt", "Pt", "Pt", "Pt", "Pt", "Pt", "Pt", "Pt", "Pt", "Pt", "Pt", "Pt", "Pt", "Pt", "Pt", "Pt", "Pt", "Pt", "Pt", "Pt", "Pt", "Pt", "Pt", "Pt", "Pt", "Pt", "Pt", "Pt", "Pt", "Pt", "Pt", "Pt", "Pt", "Pt", "Pt", "Pt", "Pt", "Pt", "Pt", "Pt", "Pt", "Pt", "Pt", "Pt", "Pt", "Pt", "Pt", "Pt", "Pt", "Pt", "Pt", "Pt", "Pt", "Pt", "Pt", "Pt", "Pt", "Pt", "Pt", "Pt", "Pt", "Pt", "Pt", "Pt", "Pt", "Pt", "Pt"], "positions_angstrom": [[4.927, -5.542, 5.65], [-3.82, -5.542, 5.65], [7.14, -14.059, 5.65], [6.034, -9.8, 5.65], [-0.499, -11.494, 5.649], [-1.606, -7.235, 5.649], [-2.713, -2.976, 5.649], [8.248, -11.494, 5.649], [-0.396, -9.177, 5.5], [-1.502, -4.918, 5.5], [9.458, -13.436, 5.5], [8.351, -9.177, 5.5], [4.824, -7.859, 5.5], [-3.923, -7.859, 5.5], [-5.03, -3.6, 5.5], [5.931, -12.118, 5.5], [2.832, -7.217, 6.621], [1.726, -2.958, 6.621], [5.046, -15.734, 6.621], [3.939, -11.476, 6.621], [1.594, -9.819, 6.621], [0.487, -5.56, 6.621], [-0.62, -1.301, 6.621], [2.701, -14.077, 6.621], [1.63, -12.1, 6.202], [0.523, -7.842, 6.202], [-0.584, -3.583, 6.202], [10.376, -12.1, 6.202], [2.8, -4.935, 6.207], [-5.947, -4.935, 6.207], [5.014, -13.452, 6.207], [3.907, -9.194, 6.207], [5.484, -7.685, 7.715], [-3.262, -7.685, 7.715], [-4.369, -3.427, 7.715], [6.591, -11.944, 7.715], [-1.057, -9.35, 7.715], [-2.164, -5.091, 7.715], [8.796, -13.609, 7.715], [7.689, -9.35, 7.715], [0.218, -11.313, 7.713], [-0.888, -7.054, 7.713], [-1.995, -2.796, 7.713], [8.965, -11.313, 7.713], [4.207, -5.722, 7.712], [-4.539, -5.722, 7.712], [6.421, -14.239, 7.712], [5.314, -9.981, 7.712], [2.253, -5.098, 8.771], [-6.494, -5.098, 8.771], [4.466, -13.615, 8.771], [3.36, -9.356, 8.771], [2.174, -11.937, 8.771], [1.068, -7.679, 8.771], [-0.039, -3.42, 8.771], [10.921, -11.937, 8.771], [0.94, -9.985, 8.771], [-0.167, -5.726, 8.771], [-1.274, -1.468, 8.771], [2.047, -14.244, 8.771], [3.487, -7.05, 8.771], [2.38, -2.791, 8.771], [5.701, -15.567, 8.771], [4.594, -11.309, 8.771], [4.906, -5.556, 9.918], [-3.848, -5.551, 9.9], [7.11, -14.064, 9.916], [6.01, -9.796, 9.888], [-0.468, -11.488, 9.911], [-1.588, -7.228, 9.9], [-2.694, -2.962, 9.922], [8.273, -11.489, 9.891], [-0.347, -9.189, 9.92], [-1.442, -4.912, 9.9], [9.514, -13.435, 9.91], [8.411, -9.176, 9.911], [4.768, -7.855, 9.907], [-3.994, -7.867, 9.899], [-5.089, -3.592, 9.912], [5.874, -12.114, 9.908], [2.796, -7.228, 10.984], [1.66, -2.979, 10.957], [5.003, -15.739, 10.979], [3.887, -11.47, 10.919], [1.635, -9.816, 10.973], [0.545, -5.549, 10.954], [-0.589, -1.301, 10.997], [2.766, -14.074, 10.922], [1.484, -12.112, 10.973], [0.403, -7.867, 10.945], [-0.72, -3.597, 10.97], [10.236, -12.119, 10.968], [2.925, -4.934, 10.97], [-5.838, -4.921, 10.948], [5.159, -13.432, 10.974], [4.051, -9.168, 10.965], [5.47, -7.673, 12.071], [-3.35, -7.689, 12.062], [-4.457, -3.423, 12.096], [6.541, -11.879, 12.065], [-0.98, -9.362, 12.117], [-2.096, -5.103, 12.053], [8.812, -13.592, 12.069], [7.743, -9.403, 12.063], [0.209, -11.326, 12.266], [-0.838, -7.053, 12.034], [-2.072, -2.843, 12.218], [8.971, -11.338, 12.142], [4.249, -5.686, 12.177], [-4.59, -5.725, 12.044], [6.431, -14.217, 12.244], [5.322, -9.943, 12.141], [2.263, -5.106, 13.145], [-6.529, -5.124, 13.091], [4.396, -13.569, 13.082], [3.348, -9.291, 13.115], [2.26, -11.952, 13.071], [1.111, -7.67, 13.074], [-0.07, -3.444, 13.145], [10.954, -11.981, 13.13], [0.991, -10.013, 13.29], [-0.16, -5.714, 13.129], [-1.348, -1.516, 13.167], [2.055, -14.288, 13.06], [3.605, -6.985, 13.178], [2.341, -2.83, 13.123], [5.659, -15.531, 13.264], [4.583, -11.247, 13.07], [8.472, -21.274, 15.023], [6.09, -20.045, 15.09], [4.989, -22.782, 15.097], [1.642, -16.716, 15.053], [1.338, -19.332, 14.351], [2.615, -21.537, 15.062], [10.534, -19.986, 14.022], [-0.411, -14.951, 14.728], [-0.834, -17.644, 14.39], [6.712, -16.326, 14.958], [8.128, -18.431, 14.063], [-2.21, -10.63, 14.51], [-2.563, -13.228, 15.117], [-2.974, -15.978, 15.071], [4.432, -15.067, 15.214], [3.874, -18.394, 15.077], [-4.81, -11.544, 15.071], [-5.392, -14.703, 15.213], [2.108, -13.747, 15.025], [-0.039, -9.172, 15.016], [-0.084, -12.242, 14.441], [7.961, -20.042, 17.263], [5.528, -18.655, 17.265], [5.434, -21.485, 17.314], [3.07, -14.513, 17.351], [3.01, -17.294, 17.306], [3.003, -20.085, 17.217], [2.971, -23.051, 17.219], [0.55, -13.092, 17.144], [0.507, -15.929, 17.265], [0.523, -18.8, 17.004], [8.202, -17.337, 17.052], [-1.741, -8.763, 17.109], [-1.779, -11.565, 17.157], [-1.883, -14.584, 17.266], [-1.917, -17.421, 17.135], [5.679, -15.939, 17.343], [-4.201, -10.115, 17.234], [-4.314, -13.08, 17.262], [3.166, -11.748, 17.295], [-6.732, -11.689, 17.182], [0.686, -10.28, 17.317], [8.838, -18.75, 19.434], [6.387, -17.331, 19.434], [6.292, -20.17, 19.434], [4.03, -13.072, 19.434], [3.935, -15.911, 19.434], [3.84, -18.75, 19.434], [3.745, -21.59, 19.434], [1.579, -11.652, 19.434], [1.484, -14.492, 19.434], [1.389, -17.331, 19.434], [1.293, -20.17, 19.434], [-0.777, -7.394, 19.434], [-0.873, -10.233, 19.434], [-0.968, -13.072, 19.434], [-1.063, -15.911, 19.434], [-1.158, -18.75, 19.434], [-3.324, -8.813, 19.434], [-3.419, -11.652, 19.434], [-3.514, -14.492, 19.434], [-5.871, -10.233, 19.434], [-5.966, -13.072, 19.434], [7.077, -21.59, 21.7], [4.626, -20.17, 21.7], [4.53, -23.009, 21.7], [2.269, -15.911, 21.7], [2.174, -18.75, 21.7], [2.079, -21.59, 21.7], [9.624, -20.17, 21.7], [-0.182, -14.492, 21.7], [-0.278, -17.331, 21.7], [7.267, -15.911, 21.7], [7.172, -18.75, 21.7], [-2.539, -10.233, 21.7], [-2.634, -13.072, 21.7], [-2.729, -15.911, 21.7], [4.816, -14.492, 21.7], [4.721, -17.331, 21.7], [-5.085, -11.652, 21.7], [-5.18, -14.492, 21.7], [2.364, -13.072, 21.7], [0.008, -8.813, 21.7], [-0.087, -11.652, 21.7]]}, "notes_on_the_results": {"warnings": ["The first layer's atoms have moved sideways against one another by 0.8 Å in rms, so that layer has turned or rearranged under the rest of the film, and the results are for that structure. In PET-MAD this placing takes 3.58 J/m² to part, against a median of 3.50 for all 16.", "To fit the cell, the film's area is enlarged by over 5%. The metal's surface energy is that strained film's. The comparison with measurements used unstrained ones, so it doesn't test this one.", "The work to part, the contact angle and any cap on the work of adhesion are the strained film's too. A thick film or a drop would shed the strain, and its values would need a less strained cell.", "By PET-MAD's energies of known phases, these two would react, by 0.11 eV an atom. This is their contact before any new phase has grown."]}, "run_times": ["search of a film's placings with PET-MAD (212 atoms): 259 s on 16 vCPUs (AMD EPYC).", "r²SCAN+rVV10 relaxation of a slab, 6 runs (84 to 212 atoms): 122 to 2,434 s each on 16 vCPUs (AMD EPYC, Intel Xeon).", "r²SCAN+rVV10 relaxation of a metal's crystal and slab, 4 runs (8 atoms): 28 to 55 s each on 16 vCPUs (AMD EPYC)."]}